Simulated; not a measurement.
{"formula": "BaIn2", "space_group": "Imma", "property": "surface energy and work function", "of": {"face": "(0 1 1)", "termination": "Ba, with In at 0.17 Å beneath it as cut"}, "method": {"name": "r²SCAN on a slab", "program": "dft", "known_error": "In our r²SCAN tests, work functions were 0.2 eV too low on average and up to 0.7 (37 faces of 16 crystals), and five elements' mean surface energies within 21% of measurement; compounds' are untested."}, "notes": ["The surface stress is rough: in our test on one face of a metal, it went from 0.8 to 1.9 N/m with the mesh and the thickness.", "The cut breaks 18.7 Ba–In (3.72 to 3.93 Å), 9.3 Ba–Ba (4.37 to 4.38 Å) and 3.1 In–In (3.01 Å) bonds per nm², for the two new faces together.", "The slab is bare and stoichiometric. A learned potential (PET-OMat) chose its cut and starting positions, from which r²SCAN relaxed it. A reconstruction may have been missed, and no other thickness was tried."], "caution": "The crystal's structure or ground state is in some doubt; see the notes after the results.", "structure": {"cell": {"a": 5.28, "b": 8.61, "c": 8.606}, "sites": [["Ba", "4e", 0, 0.25, 0.0479], ["In", "8h", 0, 0.0686, 0.6609]], "relaxed_in": "r²SCAN", "starting_structure": "a calculated one from the Materials Project", "slab": {"atoms": 18, "thickness_A": 18.3, "surface_cell": {"a": 5.28, "b": 6.63, "gamma": 66.6}}}, "values": {"surface_energy_J_per_m2": 0.48, "work_function_eV": 2.7, "tensile_surface_stress_averaged_over_directions_N_per_m": 0.8, "outer_atoms_move_out_from_slab_middle_A": {"Ba": 0.09}}, "ground_state": {"method": "r²SCAN", "program": "dft", "energy_above_hull_meV_per_atom": 0, "magnetic_order": "none"}, "notes_on_the_results": {"notes": ["The remaining notes are on the crystal's structure and ground state.", "Learned potentials relaxed some other structures of this formula and put them higher, and DFT didn't calculate them, so one may still be lower."]}, "run_times": {"this_property": ["The learned potential PET-OMat, first guess at the structure, which DFT may not use (6 atoms): 9 s on 4 vCPUs (AMD EPYC).", "The learned potential PET-OMat, screening and relaxations of candidate slabs, 3 runs (at most 112 atoms): from 29 s (1 face) to 1.9 min (12 faces) on 16 vCPUs, summing to 3.0 min.", "r²SCAN relaxation in a fixed cell, 3 runs (cell with vacuum, 4 steps): from 18 s (18 atoms, 36 k-points) to 49 s (24 atoms, 36 k-points) on 16 vCPUs (AMD EPYC), summing to 88 s.", "r²SCAN single point, 6 runs: from 12 s (6 atoms, 11×11×11 k-mesh) to 61 s (24 atoms, 81 k-points, cell with vacuum) on 16 vCPUs (AMD EPYC), summing to 2.6 min.", "Together these used 1.9 vCPU-hours.", "These runs were for 3 cuts of its faces together."]}}